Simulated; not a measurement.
{"formula": "YO", "space_group": "Pmmn", "property": "refractive index and optical absorption", "method": {"name": "r²SCAN by independent particles, moved to HSE06's gap, without excitons, local fields, phonons or spin–orbit coupling", "program": "dft", "known_error": "We have no test on magnets, and in our tests on 54 other crystals with direct gaps over 1.2 eV, it missed the refractive index measured below the gap by 3% on average."}, "notes": ["In a magnet one shift for all transitions is crude, and those within an ion's own shell, which colour many such crystals, are missing.", "The onsets share the error of HSE06's gap. We have no test on such magnets, and in our tests on 44 magnetic insulators of 3d metals HSE06 missed the measured gap by 0.7 eV on average.", "Coordinates of k are in the reciprocal axes of the conventional cell.", "The remaining notes are on the crystal's structure and ground state.", "r²SCAN can choose the wrong magnetic order, or give one to a crystal that really has none."], "caution": "Some of these results are doubtful; see the notes after them.", "values": {"refractive_index_at_long_wavelengths": 3.0, "electronic_permittivity": 8.98, "refractive_index_at_589_nm": 2.53, "refractive_index_at_589_nm_by_polarisation": {"along a": 2.11, "along b": 3.09, "along c": 2.38}, "birefringence_at_long_wavelengths": 0.162, "birefringence_at_589_nm": 0.985, "abbe_number": null, "onset_of_direct_absorption_at_1_per_μm_eV": 0.92, "onset_above_band_gap_eV": 0.43, "onset_of_direct_absorption_at_10_per_μm_eV": 1.15, "direct_absorption_at_589_nm_per_μm": 38, "efficiency_of_an_ideal_solar_cell_0.5_μm_thick_by_direct_absorption_percent": 10.8}, "structure": {"origin_choice": 2, "cell": {"a": 3.771, "b": 11.119, "c": 5.354}, "sites": [["Y", "2a", 0.25, 0.25, 0.224], ["Y", "4e", 0.25, 0.5867, 0.288], ["O", "2b", 0.25, 0.75, 0.0344], ["O", "4e", 0.25, 0.0984, 0.4924]], "relaxed_in": "r²SCAN", "starting_structure": "a calculated one from the Alexandria database"}, "ground_state": {"method": "r²SCAN", "program": "dft", "energy_above_hull_meV_per_atom": 97, "magnetic_order": "antiferromagnetic"}, "notes_on_the_results": {"notes": ["The least direct gap is 0.76 eV, as in HSE06. The band gap in HSE06 is 0.49 eV, and without phonons nothing is absorbed between the two.", "The transition across r²SCAN's least direct gap, at the zone-boundary point k = (0.5, 0, 0.5), is forbidden or nearly so: its Kane energy 2|p|²/m is under 0.01 eV. No transition at that point up to 3.0 eV higher has a mean Kane energy of 1 eV.", "Some polarisation reaches 1 per μm at 0.84 eV, and at 1.07 eV all of them do, a spread of 0.23 eV. By axis, it is first reached at 0.84 eV along a, 0.92 eV along b and 1.07 eV along c.", "Up to 8 eV, the mean ε₂, smoothed by 0.1 eV, has peaks of 10 at 1.4 eV, 8.6 at 2.1 eV and 5.3 at 7.0 eV.", "Light of 589 nm lies above the direct gap, so the index there is the real part of a complex one, which we haven't tested and which can change fast with the wavelength. The mean index doesn't rise from 656 nm to 486, where it is 2.81 and 1.80, so it has no Abbe number.", "Sunlight (AM1.5G) offers 66.8 mA/cm² above the band gap of 0.49 eV, of which a film 500 nm thick on a mirror, with no reflection at its front, absorbs 52.1 by direct transitions. With only the radiative loss of a perfect absorber with that gap, a film's efficiency would be 10.8%.", "Where absorption is strong near so narrow a direct gap, a small error in that gap changes the index greatly, even at long wavelengths. So the index, the permittivity and any birefringence may be far off.", "The remaining notes are on the crystal's structure and ground state.", "In r²SCAN, a gap as narrow as this crystal's is often half the real one, or less."]}, "run_times": {"this_property": ["HSE06 single point with band energies, 2 runs (12 atoms, 32 k-points, spin-polarised): 31 s (bands at 6 k-points) and 59 s (bands at 4 k-points) on 16 vCPUs.", "r²SCAN single point with independent-particle optics (12 atoms, 180 k-points, 90-point k-mesh for the optics, 126 bands, k·p interpolation between the k-points, spin-polarised): 2.6 min on 4 vCPUs (Intel Xeon).", "r²SCAN single point with independent-particle optics (12 atoms, 180 k-points, 1 k-point for the optics, 47 empty bands, spin-polarised): 67 s on 16 vCPUs (Intel Xeon).", "Together these used 52 vCPU-minutes."]}}